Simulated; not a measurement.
{"series": "Core levels of the products of the adsorption of the hydrides of Si, P, S and Cl on Mo(110), with half a layer of O in threefold hollows (2×1)", "what_changes": "the element", "about": "These values are gathered from the members' own records, and the series may have further members that aren't given here. A pair of members is compared in the methods that have both. The methods disagree on it if two put it in opposite orders, each by more than any stated margin, and it's otherwise too close to tell if one is within that margin. Signs are counted likewise. A percentage is null where the mean size is within the margin. Agreement between methods doesn't show that they're right.", "quantities": [{"quantity": "shift of the named atom's line from the free molecule's, in eV", "methods_and_checks": ["Plane-wave PAW DFT in VASP 6.6.1, as the difference of total energies with and without a core hole, corrected on a surface for the hole's periodic images. Each functional takes the same structure, which r²SCAN+rVV10 in our DFT code relaxed, mostly from a learned potential's proposal. Each element's binding energies are tied to one measured line, so the functionals' agreement on their size shows little, and it's their changes between members that test them. The runs have a frozen core, and on our test molecules r²SCAN's 2p shifts of Al, Si, P and S were on average 6 to 7% larger than all-electron PySCF's, by up to 0.6 eV, and some metals' were off by as large a share or more. A small shift whose initial- and final-state parts nearly cancel can be off by a larger one. A member with unlike atoms of an element gives the sort that its note names. Unless the quantity names an element, that atom can be of another element from one member to the next, as the one that binds comes first. Outside metals each face has its own zero, its vacuum level, so a change of binding energy between faces includes that of their potentials, and spectra wouldn't show it as it stands. Members can differ in their site and coverage, and their own records have the known errors."], "members": [{"member": "SiH4", "note": "2p3/2 of Si in SiH3, bonded to 3 H, and to O of the surface; counted from free SiH4's Si bonded to 4 H; its sort is unchecked against measurements", "r²SCAN": -0.65, "RPBE": -0.85, "PBEsol": -0.73}, {"member": "H2S", "note": "2p3/2 of S in SH, bonded to H, and to 3 Mo of the surface; counted from free H2S's S bonded to 2 H", "r²SCAN": -3.01, "RPBE": -3.13, "PBEsol": -2.83}, {"member": "HCl", "note": "2p3/2 of Cl, bonded to 3 Mo of the surface; counted from free HCl's Cl bonded to H", "r²SCAN": -3.43, "RPBE": -3.56, "PBEsol": -3.25}], "agreement": {"margin": 0.1, "all methods": {"on_each_member's_sign": {"agree": 3, "disagree": 0}, "on_each_pair's_order": {"agree": 3, "disagree": 0}}, "RPBE against r²SCAN": {"on_each_member's_sign": {"agree": 3, "disagree": 0}, "on_each_pair's_order": {"agree": 3, "disagree": 0}, "mean_difference": -0.15, "mean_absolute_difference_as_percent_of_the_mean_size": 6.3, "mean_absolute_difference_in_changes_between_members_as_percent_of_their_mean_size": 2.9}, "PBEsol against r²SCAN": {"on_each_member's_sign": {"agree": 3, "disagree": 0}, "on_each_pair's_order": {"agree": 3, "disagree": 0}, "mean_difference": 0.0933, "mean_absolute_difference_as_percent_of_the_mean_size": 6.2, "mean_absolute_difference_in_changes_between_members_as_percent_of_their_mean_size": 9.4}}}, {"quantity": "shift from the substrate's own line, of a surface atom that the species has changed, in eV", "methods_and_checks": ["Plane-wave PAW DFT in VASP 6.6.1, as the difference of total energies with and without a core hole, corrected on a surface for the hole's periodic images. Each functional takes the same structure, which r²SCAN+rVV10 in our DFT code relaxed, mostly from a learned potential's proposal. Each element's binding energies are tied to one measured line, so the functionals' agreement on their size shows little, and it's their changes between members that test them. The runs have a frozen core, and on our test molecules r²SCAN's 2p shifts of Al, Si, P and S were on average 6 to 7% larger than all-electron PySCF's, by up to 0.6 eV, and some metals' were off by as large a share or more. A small shift whose initial- and final-state parts nearly cancel can be off by a larger one. A member with unlike atoms of an element gives the sort that its note names. Unless the quantity names an element, that atom can be of another element from one member to the next, as the one that binds comes first. Outside metals each face has its own zero, its vacuum level, so a change of binding energy between faces includes that of their potentials, and spectra wouldn't show it as it stands. Members can differ in their site and coverage, and their own records have the known errors."], "members": [{"member": "SiH4", "note": "3d5/2 of surface Mo bonded to H, 2 O and 10 Mo; its sort is unchecked against measurements", "r²SCAN": 0.28, "RPBE": 0.24, "PBEsol": 0.23}, {"member": "H2S", "note": "3d5/2 of surface Mo bonded to O and 10 Mo, and to S of the species", "r²SCAN": 0.24, "RPBE": 0.19, "PBEsol": 0.18}, {"member": "HCl", "note": "3d5/2 of surface Mo bonded to H, O and 10 Mo, and to Cl of the species", "r²SCAN": 0.38, "RPBE": 0.33, "PBEsol": 0.33}], "agreement": {"margin": 0.1, "all methods": {"on_each_member's_sign": {"agree": 3, "disagree": 0}, "on_each_pair's_order": {"agree": 1, "disagree": 0, "too_close_to_tell": 2}}, "RPBE against r²SCAN": {"on_each_member's_sign": {"agree": 3, "disagree": 0}, "on_each_pair's_order": {"agree": 1, "disagree": 0, "too_close_to_tell": 2}, "mean_difference": -0.0467, "mean_absolute_difference_as_percent_of_the_mean_size": 15.6, "mean_absolute_difference_in_changes_between_members_as_percent_of_their_mean_size": null}, "PBEsol against r²SCAN": {"on_each_member's_sign": {"agree": 3, "disagree": 0}, "on_each_pair's_order": {"agree": 1, "disagree": 0, "too_close_to_tell": 2}, "mean_difference": -0.0533, "mean_absolute_difference_as_percent_of_the_mean_size": 17.8, "mean_absolute_difference_in_changes_between_members_as_percent_of_their_mean_size": null}}}]}